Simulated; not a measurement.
{"formula": "CaIrO3", "space_group": "Cmcm", "property": "relaxed structure and ground state", "method": {"name": "PBEsol", "program": "dft", "in_general": "The crystal is relaxed with density functional theory in a plane-wave PAW code, using PBEsol, a GGA functional, with spin. DFT starts from a learned potential's guess (PET-MAD or PET-OMat) where that lies near the starting structure, and from the starting structure too where the guess goes far. A few collinear magnetic orders are tried wherever a moment survives, and the relaxation keeps the starting symmetry unless such an order lowers it. All this is at 0 K, for perfectly ordered crystals, without zero-point energy, spin–orbit coupling, a Hubbard U or long-range dispersion forces.", "caveats": ["The ground state's runs didn't search the filling of the open d or f shell, so a state of lower energy, perhaps with a gap, may have been missed."]}, "structure": {"cell": {"a": 3.172, "b": 9.682, "c": 7.248}, "sites": [["Ca", "4c", 0, 0.248, 0.25], ["Ir", "4a", 0, 0, 0], ["O", "4c", 0, 0.9227, 0.25], ["O", "8f", 0, 0.374, 0.5495]], "relaxed_in": "PBEsol", "starting_structure": "a measured one from the Crystallography Open Database", "before_relaxation": {"space_group": "Cmcm", "cell": {"a": 3.136, "b": 9.884, "c": 7.299}, "sites": [["Ca", "4c", 0, 0.2504, 0.25], ["Ir", "4a", 0, 0, 0], ["O", "4c", 0, 0.925, 0.25], ["O", "8f", 0, 0.3728, 0.5504]]}}, "values": {"volume_Å3_per_atom": 11.13, "density_g_per_cm3": 8.36, "formation_energy_eV_per_atom": -1.775, "band_gap_eV": 0.0, "magnetic_order": "antiferromagnetic", "net_spin_moment_μB_per_formula_unit": 0.0, "largest_atomic_spin_moment_μB": 0.23}, "measured": ["Measured at 293 K: a = 3.136 Å, b = 9.884 Å and c = 7.299 Å (Martin et al., American Mineralogist, 2007; COD 9010357). The relaxed volume is 1.6% smaller. In the measured cell, the relaxed fractional coordinates put every atom within 0.03 Å of its measured place."], "notes_on_the_results": {"notes": ["Relaxed CaIrO₃: space group Cmcm, 10 atoms in the primitive cell, 11.13 Å³ per atom, 8.36 g/cm³", "Neighbours: Ca has 8 O (2 at 2.32, 4 at 2.45 and 2 at 2.49 Å) [1 more O at 3.15 Å]. Ir has 6 O (2 at 1.96 and 4 at 2.03 Å) [IrO₆ octahedron, angles 77 to 103°]. O1 has 2 Ir at 1.96 Å (135° apart) and 2 Ca at 2.32 Å. O2 has 2 Ir at 2.03 Å (103° apart) and 3 Ca (2 at 2.45 and 1 at 2.49 Å). The shortest Ca–Ir distance is 3.01 Å, Ca–Ca 3.17 Å and Ir–Ir 3.17 Å.", "Formation energy: −1.775 eV per atom, from fcc Ca (space group Fm-3m), fcc Ir (space group Fm-3m) and O₂ molecules.", "Magnetism: antiferromagnetic, with no net moment. Spins are parallel out to 3.17 Å, and opposed in half of the Ir–Ir pairs at 3.62 Å and in half at 4.82 Å. The spins form (001) layers 3.6 Å apart, two up and two down. The moments within atomic spheres, whose radii are about 0.4 of each atom's shortest bond and so grow with it, are Ir ±0.23; O1 ±0.08 and 0.00; O2 ±0.05 μB.", "This is the lowest state found from 11 collinear starts. On the structure relaxed from parallel spins, rougher runs with fewer k-points give the states these energies in meV per Ir, by the share of Ir–Ir pairs that are opposed: this order (half at 3.62 Å and none at 5.09 Å), −5.7; none at 3.62 Å and all at 5.09 Å, −4.6; all at 3.62 Å and all at 5.09 Å, −3.9; half at 3.62 Å and all at 5.09 Å, −2.0; no moments, 0. With each relaxed and with the full k-points, this state lies 5.2 meV per Ir below the state without moments. The list leaves out further states, from −1.2 up.", "Band gap (PBEsol): none, so it is a metal. The density of states at the Fermi level, averaged over about 0.1 eV, is 0.50 per eV per atom."]}, "run_times": {"this_calculation": ["PBEsol single point, 15 runs: from 3 s (10 atoms, 162 k-points, light settings) to 26 s (20 atoms, 96 k-points, spin-polarised, light settings) on 4 vCPUs (AMD EPYC), summing to 2.8 min.", "PBEsol single point, 2 runs (spin-polarised): 12 s (40 atoms, 48 k-points, light settings) and 12 s (20 atoms, 432 k-points) on 16 vCPUs (AMD EPYC).", "PBEsol relaxation, 8 runs: from 7 s (10 atoms, 800 k-points, 5 steps) to 31 s (20 atoms, 192 k-points, spin-polarised, 6 steps) on 16 vCPUs, summing to 2.6 min.", "PBEsol single point with band energies (20 atoms, 432 k-points, bands at 188 k-points, spin-polarised): 41 s on 16 vCPUs (AMD EPYC).", "Together these used 70 vCPU-minutes."]}}